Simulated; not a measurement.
{"formula": "Sc6CuIn2", "space_group": "P-62m", "property": "electric field gradients and quadrupole couplings", "method": {"name": "r²SCAN", "program": "dft", "known_error": "In our tests on 74 crystals, none a known magnet or with a U, 83 quadrupole couplings lay typically 10% from the measured ones, but small ones can be far off, and in four salts with nearly degenerate d orbitals Fe's Mössbauer splittings were mostly 1.6 to 3 times too large."}, "notes": ["The gradients are for atoms at rest. Vzz is the tensor's principal value of largest size. A coupling is the size of eQVzz/h, for the isotope's tabulated quadrupole moment Q (Stone, IAEA, INDC(NDS)-0833, 2021). A site's number counts its element's sites in the structure's order.", "Spin–orbit coupling is left out, which can move the gradients at and beside In. In our tests it moved some heavy elements' by next to nothing, and Bi's in Bi₂Se₃ by over half.", "The gradients are those of the magnetic state, whose order, uneven filling of the orbitals or slight distortion can give a site a gradient or an asymmetry that the structure's symmetry forbids. Where it makes a site's atoms differ, the largest is given. An NQR line leaves out the hyperfine field of that order, which would split it.", "The remaining notes are on the crystal's structure and ground state.", "r²SCAN can give a metal moments that are too large, or that the real one lacks, and can choose the wrong order."], "caution": "Some of these results are doubtful; see the notes after them.", "structure": {"cell": {"a": 8.145, "c": 3.518}, "sites": [["Sc", "3f", 0.3943, 0, 0], ["Sc", "3g", 0.7537, 0, 0.5], ["Cu", "1a", 0, 0, 0], ["In", "2d", "1/3", "2/3", 0.5]], "relaxed_in": "r²SCAN", "starting_structure": "a calculated one from the Alexandria database"}, "values": {"sites": {"Sc1": {"Vzz_1e21_V_per_m2": -1.94, "asymmetry": 0.37, "isotope": "45Sc", "quadrupole_coupling_size_MHz": 10.3, "highest_NQR_line_MHz": 2.18}, "Sc2": {"Vzz_1e21_V_per_m2": -1.02, "asymmetry": 0.33, "isotope": "45Sc", "quadrupole_coupling_size_MHz": 5.44, "highest_NQR_line_MHz": 1.15}, "Cu": {"Vzz_1e21_V_per_m2": 6.0, "asymmetry": 0.0, "Vzz_axis": "along c", "isotope": "63Cu", "quadrupole_coupling_size_MHz": 31.9, "highest_NQR_line_MHz": 16.0}, "In": {"Vzz_1e21_V_per_m2": 18.2, "asymmetry": 0.0, "isotope": "115In", "quadrupole_coupling_size_MHz": 340, "highest_NQR_line_MHz": 56.6}}}, "ground_state": {"method": "r²SCAN", "program": "dft", "energy_above_hull_meV_per_atom": 20, "magnetic_order": "ferromagnetic"}, "notes_on_the_results": {"notes": ["By Löwdin's projections, Cu's d orbitals hold 9.63 electrons, and dxy + dx²−y² − (dxz + dyz)/2 − dz² is +0.01, with z along the axis of Vzz. These counts move charge from anions to cations, so they compare only between sites with like neighbours, and to about 0.03 electron. A positive imbalance makes Vzz more positive, but uneven p orbitals, which aren't counted, often outweigh it.", "At Sc1, Sc2 and In, a coarser mesh of k-points may change the gradient by up to a quarter, or by 0.04 × 10²¹ V/m² where it is small."]}, "run_times": {"this_property": ["r²SCAN single point with electric field gradients, 2 runs (9 atoms, spin-polarised): 56 s (1,152 k-points) and 2.0 min (2,300 k-points) on 16 vCPUs (AMD EPYC).", "r²SCAN single point (9 atoms, 504 k-points, spin-polarised): 2.5 min on 4 vCPUs (AMD EPYC).", "Together these used 57 vCPU-minutes."]}}